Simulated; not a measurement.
{"formula": "RbBa2BiO", "space_group": "P4/mmm", "property": "spin–orbit splittings at the band edges", "method": {"name": "r²SCAN with spin–orbit coupling", "program": "dft", "known_error": "In our tests on 11 semiconductors with no atom heavier than tellurium, r²SCAN's split-off energies were typically 5% under the measured ones (in Carrier and Wei, arXiv:cond-mat/0403409), while its gaps are usually too narrow, and its spin splittings have had only one test against measurement (Sakano et al., arXiv:1205.3005)."}, "notes": ["The bands, and so the gap, were made self-consistent with spin–orbit coupling, with no atom moved.", "The remaining notes are on the crystal's structure and ground state.", "Without spin–orbit coupling, the gap in r²SCAN+rVV10 of a compound of Pb, Bi or Po can be far wider than the real one, as it is in PbTe and Bi₂Te₃.", "With spin–orbit coupling a gap in r²SCAN+rVV10 is usually too narrow, so it needn't be nearer the real one than the gap without."], "structure": {"cell": {"a": 5.43, "c": 5.446}, "sites": [["Rb", "1a", 0, 0, 0], ["Ba", "2e", 0, 0.5, 0.5], ["Bi", "1c", 0.5, 0.5, 0], ["O", "1b", 0, 0, 0.5]], "relaxed_in": "r²SCAN+rVV10", "starting_structure": "a calculated one from the Alexandria database"}, "values": {"r²SCAN_gap_without_the_coupling_eV": 0.35, "r²SCAN_gap_with_the_coupling_eV": 0.0}, "ground_state": {"method": "r²SCAN+rVV10", "program": "dft", "energy_above_hull_meV_per_atom": 40, "magnetic_order": "none"}, "notes_on_the_results": {"notes": ["With the coupling any gap is under 0.05 eV in this functional, so there are no band edges to tell of."]}, "run_times": {"this_property": ["r²SCAN single point, 2 runs (5 atoms): 4 s (54 k-points) and 7 s (250 k-points) on 4 vCPUs (Intel Xeon).", "r²SCAN single point with band energies, 3 runs (5 atoms, 128 k-points): from 5 s (bands at 3 k-points) to 9 s (bands at 98 k-points) on 4 vCPUs (Intel Xeon), summing to 19 s.", "r²SCAN+SOC single point with band energies (5 atoms, 5×5×5 k-mesh, with a search for the band edges over many further k-points): 12 s on 16 vCPUs (Intel Xeon).", "Together these used 5.2 vCPU-minutes."]}}